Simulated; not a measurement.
{"subject": "A step of wet etching: the Si–H bond of Si(SiH₃)₃–H, attacked in water by water, helped by HF, with 3 further water molecules", "context": "The cluster is a free molecule that stands for one site of silicon, with no lattice to hold it. The etchant is met in dilute HF. Clusters and etchants are crossed systematically, so this needn't be a workable etch, and one step's rate isn't a film's etch rate.", "cluster_smiles": "[SiH3][Si:1]([SiH3])([SiH3])[H:2]", "etchant_smiles": "[OH2:3].F", "numbered_atoms": "1 is the centre, 2 leaves it, and 3 or an atom like it attacks. Protons on N, O, S and halogens are free to move, so the names are of the starting forms.", "total_charge": 0, "method": {"search": "A learned potential (OrbMol-v2), with a correction for the solvent that we fitted to DFT, searched at random for the complexes, intermediates and saddles, with protons passing directly or by way of the other molecules. It kept only paths on which the named etchant breaks the named bond, though a water may bind the centre too, and which leave the cluster's other bonds whole. So an attack by another of the molecules, on another bond or on a capping group may be faster. Most of that search ran on a quicker network that we taught to copy the potential, which then refined the lowest. All structures are closed shells, so no path by way of radicals, or of the solid's own electrons and holes, was searched.", "structures_and_vibrations": "B3LYP-D4 in PySCF, in a C-PCM continuum of water with SMD's radii (but at least 2 Å for metals), then converged the lowest candidates, followed each saddle downhill to both its ends by relaxations in short steps, and gave the vibrations, by differences of its forces. Its basis is def2-SVP on H to F, and def2-TZVP on heavier atoms without the main groups' f functions, with diffuse functions on N, chalcogens and halogens. Every structure, vibration and energy here is from DFT or beyond. ", "energies": "Final energies are single points by PySCF, in the def2-TZVPD basis with density fitting, in SMD's continuum of water at 25 °C, with SMD18's radii for Br and I and at least 2 Å for each metal. Elements past Kr have def2's scalar-relativistic core potentials, and there is no other relativity, no spin–orbit coupling and no counterpoise correction. The second continuum is C-PCM, with 1.2 times the van der Waals radii (1.32 Å for H, and at least 2.4 Å for metals) and no surface tensions. The values in a vacuum are on the same structures. There most ions with two or more negative charges don't bind their last electrons, which only the basis holds in. CCSD(T) is a composite estimate of its basis limit in a vacuum, with ωB97M-V's solvation energy added: Hartree–Fock in quadruple zeta, MP2's correlation extrapolated from triple and quadruple zeta (both by PySCF), and Psi4's DLPNO-CCSD(T) less its local MP2 in triple zeta, with its normal cut-offs, but for a tight one on pairs and looser ones on triples. The bases are jun-cc-pV(n+d)Z for H, B to F and Al to Cl, cc-pwCVnZ for the d block, and aug-cc-pwCVnZ less its highest diffuse shell for the heavier p block, with core potentials from Cu on. The d block's outer cores and the heavier p block's d shells are correlated, and other cores are frozen. On 14 small reactions of ours, the local approximation was 0.014 eV (0.6% of their mean size) from canonical CCSD(T) on average, and at most 0.04 eV (3%), and bound every complex a little too weakly.", "charges_and_bond_orders": "Charges, Wiberg's bond orders (both in intrinsic atomic orbitals) and frontier levels are ωB97M-V's in SMD. Atoms are numbered by their lines in that point's own structure, and angles are in degrees.", "free_energies": "A free energy adds to each method's energy the zero-point and thermal terms of a rigid rotor and harmonic oscillator, with Grimme's free-rotor entropy for soft modes, at 1 mol/L. Each state is the lowest arrangement that was found for it, with no symmetry number or entropy of conformers, so values are for one bond. Changes of conformer and of hydrogen bonds, the moves of protons away from an intermediate's centre or within the reactants' and products' complexes, and a metal's uptake of water are all taken to be fast.", "barriers_and_rates": "The barrier is the largest rise in free energy along the path, from the separate reactants, their complex, or any intermediate that is reached before that rise's top. B3LYP-D4, with estimated thermal terms, judges which minima off the path are so reached. But where such a minimum seemed deep enough to raise the barrier, and its way in lay within about 30 kJ/mol of that top, ωB97M-V at 25 °C settles it for all methods. Every method's barrier is along the path that is lowest by ωB97M-V, which needn't be its own lowest. Rates are Eyring's, with no tunnelling or recrossing. The continuum is that of pure water at 25 °C at every temperature, which is a rough stand-in for a hot or concentrated bath, and its own entropy is counted in the energy. Bringing molecules together costs a gas's entropy here, so a barrier from the separate reactants probably grows too fast with temperature, by roughly 15 kJ/mol in 100 K, and these rates give no reliable activation energy."}, "known_errors": "These calculations missed their check against measurements, in every method. On 31 measured rates of molecules in water, ωB97M-V's barriers are 13 kJ/mol (17%) off on average, which is over a hundredfold in rate. It orders 49 of 53 clearly different pairs of molecules' rates rightly, but its differences are about as far off as the measured ones are large. Against 19 etch rates of Si, Ge and their compounds, each taken as one site's barrier, it's 27 kJ/mol (30%) off, and orders only 16 of 21 clear pairs rightly, so it doesn't predict selectivities. Its 22 activation energies are 30 kJ/mol (51%) too low on average. No molecule tested an oxidation, fluoride's attack on Si, or any bond of Si or Ge but Si–O, and nothing tested HfO₂, ZrO₂, a low-k film or any III–V compound but AlN. For Si–Si and Si–H bonds, ωB97M-V's barriers are 4 kJ/mol (5%) off on average against five etch rates of silicon, in baths with no oxidant. Water's own path also runs in such a bath, so a barrier above water's doesn't mean that this etchant slows the step. In our own tests, three new searches in place of the one, with an earlier and less thorough way of following them up, moved 102 barriers by 4 kJ/mol (6%) on average, 13 of them by over 10, and by at most 26. Converging and vibrating the structures again in a triple-zeta basis on every atom moved 21 smaller cases' barriers by 1.2 kJ/mol (1.4%) on average, and by at most 4. The forces leave out the grid's response. Adding it, on a finer grid, moved 34 structures' free energies by 0.3 kJ/mol on average (0.4% of a typical barrier), and by at most 3.", "separate_reactants": {"about": "The zero of every level is the cluster alone at 1 mol/L, and the etchant together with its waters at 1 mol/L, each in the continuum.", "cluster": {"centre": "Si2", "centre's_charge": -0.0, "centre's_neighbours": [{"atoms": "Si2–H8", "group": "H, which leaves", "length_ang": 1.491, "bond_order": 0.96, "charge": -0.09}, {"atoms": "Si2–Si1", "group": "SiH₃", "length_ang": 2.346, "bond_order": 1.0, "charge": 0.41, "angle_from_the_leaving_atom": 109}, {"atoms": "Si2–Si3", "group": "SiH₃", "length_ang": 2.346, "bond_order": 1.0, "charge": 0.41, "angle_from_the_leaving_atom": 109}, {"atoms": "Si2–Si4", "group": "SiH₃", "length_ang": 2.346, "bond_order": 1.0, "charge": 0.41, "angle_from_the_leaving_atom": 109}], "highest_filled_eV": -9.767, "lowest_empty_eV": 1.078}, "etchant_with_its_waters": {"molecules": "HF + 4 H₂O", "highest_filled_eV": -11.544, "imaginary_modes_counted_as_real_per_cm": ["13i"]}}, "mechanism": "associative: the centre takes a new group, and the bond breaks afterwards", "lowest_path_found": [{"point": "the reactants' complex", "molecules": "Si₄H₁₀ + HF + 4 H₂O", "free_energy_at_25_C_kJ_per_mol": {"ωB97M-V": 30.7, "PBE0-D3(BJ)": 29.6, "r²SCAN-D4": 30.2, "LC-ωPBE-D3(BJ)": 28.8, "CCSD(T)": 34.0, "ωB97M-V in C-PCM": 38.0}, "energy_without_thermal_terms_by_ωB97M-V_kJ_per_mol": -21.9, "centre": "Si2", "centre's_charge": -0.01, "centre's_neighbours": [{"atoms": "Si2–H5", "group": "H, which leaves", "length_ang": 1.486, "bond_order": 0.96, "charge": -0.09}, {"atoms": "Si2–Si1", "group": "SiH₃", "length_ang": 2.346, "bond_order": 1.0, "charge": 0.41, "angle_from_the_leaving_atom": 109}, {"atoms": "Si2–Si3", "group": "SiH₃", "length_ang": 2.346, "bond_order": 1.0, "charge": 0.41, "angle_from_the_leaving_atom": 110}, {"atoms": "Si2–Si4", "group": "SiH₃", "length_ang": 2.346, "bond_order": 1.0, "charge": 0.42, "angle_from_the_leaving_atom": 109}]}, {"point": "saddle 1", "what": "Between the two ends of its descents, Si2–O6 forms, H24 moves from O6 to O8 and H27 moves from O8 to O10.", "unstable_mode_per_cm": "525i", "that_mode_mostly_changes": ["O8–H27", "O10–H27"], "free_energy_at_25_C_kJ_per_mol": {"ωB97M-V": 140.7, "PBE0-D3(BJ)": 129.4, "r²SCAN-D4": 122.9, "LC-ωPBE-D3(BJ)": 138.2, "CCSD(T)": 159.0, "ωB97M-V in C-PCM": 152.4}, "energy_without_thermal_terms_by_ωB97M-V_kJ_per_mol": 92.1, "centre": "Si2", "centre's_charge": 0.34, "centre's_neighbours": [{"atoms": "Si2–H5", "group": "H, which leaves", "length_ang": 1.839, "bond_order": 0.38, "charge": -0.32}, {"atoms": "Si2–Si1", "group": "SiH₃", "length_ang": 2.335, "bond_order": 0.97, "charge": 0.38, "angle_from_the_leaving_atom": 79}, {"atoms": "Si2–Si3", "group": "SiH₃", "length_ang": 2.335, "bond_order": 0.97, "charge": 0.38, "angle_from_the_leaving_atom": 78}, {"atoms": "Si2–Si4", "group": "SiH₃", "length_ang": 2.334, "bond_order": 0.97, "charge": 0.38, "angle_from_the_leaving_atom": 79}, {"atoms": "Si2–O6", "group": "OH", "length_ang": 1.811, "bond_order": 0.47, "charge": -0.85, "hydrogen_bonds_accepted": 2, "angle_from_the_leaving_atom": 178}], "other_changing_bonds": [{"atoms": "O6–H24", "length_ang": 1.587, "bond_order": 0.16}, {"atoms": "O8–H27", "length_ang": 1.224, "bond_order": 0.41}, {"atoms": "O10–H27", "length_ang": 1.195, "bond_order": 0.43}]}, {"point": "intermediate 1", "what": "an adduct", "molecules": "Si₄H₁₁O⁻ + HF + H₃O⁺ + 2 H₂O", "free_energy_at_25_C_kJ_per_mol": {"ωB97M-V": 132.4, "PBE0-D3(BJ)": 125.8, "r²SCAN-D4": 124.0, "LC-ωPBE-D3(BJ)": 132.4, "CCSD(T)": 145.9, "ωB97M-V in C-PCM": 147.1}, "energy_without_thermal_terms_by_ωB97M-V_kJ_per_mol": 84.0, "centre": "Si2", "centre's_charge": 0.31, "centre's_neighbours": [{"atoms": "Si2–H5", "group": "H, which leaves", "length_ang": 1.676, "bond_order": 0.53, "charge": -0.3}, {"atoms": "Si2–Si1", "group": "SiH₃", "length_ang": 2.342, "bond_order": 0.96, "charge": 0.37, "angle_from_the_leaving_atom": 84}, {"atoms": "Si2–Si3", "group": "SiH₃", "length_ang": 2.341, "bond_order": 0.96, "charge": 0.37, "angle_from_the_leaving_atom": 83}, {"atoms": "Si2–Si4", "group": "SiH₃", "length_ang": 2.337, "bond_order": 0.96, "charge": 0.38, "angle_from_the_leaving_atom": 81}, {"atoms": "Si2–O8", "group": "OH", "length_ang": 1.866, "bond_order": 0.4, "charge": -0.86, "hydrogen_bonds_accepted": 1, "angle_from_the_leaving_atom": 177}]}, {"point": "saddle 2", "what": "Between the two ends of its descents, Si2–H5 breaks and H25 moves from O9 to H5.", "unstable_mode_per_cm": "412i", "that_mode_mostly_changes": ["Si2–H5", "H5–H25"], "free_energy_at_25_C_kJ_per_mol": {"ωB97M-V": 127.2, "PBE0-D3(BJ)": 119.6, "r²SCAN-D4": 117.5, "LC-ωPBE-D3(BJ)": 126.8, "CCSD(T)": 140.8, "ωB97M-V in C-PCM": 140.4}, "energy_without_thermal_terms_by_ωB97M-V_kJ_per_mol": 84.8, "note": "By ωB97M-V, with the thermal terms, it lies under a neighbouring minimum, and so is no barrier from that side.", "centre": "Si2", "centre's_charge": 0.34, "centre's_neighbours": [{"atoms": "Si2–H5", "group": "H, which leaves", "length_ang": 1.779, "bond_order": 0.44, "charge": -0.32}, {"atoms": "Si2–Si1", "group": "SiH₃", "length_ang": 2.337, "bond_order": 0.97, "charge": 0.39, "angle_from_the_leaving_atom": 80}, {"atoms": "Si2–Si3", "group": "SiH₃", "length_ang": 2.333, "bond_order": 0.97, "charge": 0.39, "angle_from_the_leaving_atom": 79}, {"atoms": "Si2–Si4", "group": "SiH₃", "length_ang": 2.339, "bond_order": 0.96, "charge": 0.37, "angle_from_the_leaving_atom": 82}, {"atoms": "Si2–O8", "group": "OH", "length_ang": 1.829, "bond_order": 0.44, "charge": -0.86, "hydrogen_bonds_accepted": 1, "angle_from_the_leaving_atom": 176}], "other_changing_bonds": [{"atoms": "H5–H25", "length_ang": 1.241, "bond_order": 0.2}, {"atoms": "O9–H25", "length_ang": 1.061, "bond_order": 0.61}], "other_imaginary_modes_counted_as_real_per_cm": ["58i"]}, {"point": "the products' complex", "molecules": "Si₄H₁₀O + HF + H₂ + 3 H₂O", "free_energy_at_25_C_kJ_per_mol": {"ωB97M-V": -9.6, "PBE0-D3(BJ)": -5.4, "r²SCAN-D4": -14.3, "LC-ωPBE-D3(BJ)": -8.1, "CCSD(T)": -6.2, "ωB97M-V in C-PCM": -9.0}, "energy_without_thermal_terms_by_ωB97M-V_kJ_per_mol": -40.6, "centre": "Si2", "centre's_charge": 0.5, "centre's_neighbours": [{"atoms": "Si2–H5", "group": "H₂, which leaves", "length_ang": 3.833, "bond_order": 0, "charge": -0.0}, {"atoms": "Si2–Si1", "group": "SiH₃", "length_ang": 2.356, "bond_order": 0.95, "charge": 0.35}, {"atoms": "Si2–Si3", "group": "SiH₃", "length_ang": 2.355, "bond_order": 0.96, "charge": 0.36}, {"atoms": "Si2–Si4", "group": "SiH₃", "length_ang": 2.348, "bond_order": 0.97, "charge": 0.39}, {"atoms": "Si2–O10", "group": "OH", "length_ang": 1.677, "bond_order": 0.74, "charge": -0.89, "hydrogen_bonds_accepted": 1}]}], "barrier": {"at_25_C_kJ_per_mol": {"ωB97M-V": 140.7, "PBE0-D3(BJ)": 129.4, "r²SCAN-D4": 124.0, "LC-ωPBE-D3(BJ)": 138.2, "CCSD(T)": 159.0, "ωB97M-V in C-PCM": 152.4}, "range_over_the_methods_kJ_per_mol": 35.0, "that_range_as_percent_of_ωB97M-V's_barrier": 25, "by_ωB97M-V_it_runs": "from the separate reactants to saddle 1", "its_parts_by_ωB97M-V_kJ_per_mol": {"energy_in_a_vacuum": 175.6, "the_continuum": -83.4, "zero_point_energy": -6.6, "thermal_enthalpy": -2.5, "minus_T_times_entropy": 57.8}, "the_same_rise_by_the_structures'_B3LYP-D4_kJ_per_mol": 146.7}, "rates": [{"celsius": 25, "barrier_by_ωB97M-V_kJ_per_mol": 140.7, "log10_of_the_rate_per_second_with_1_mol_per_L_of_etchant": {"ωB97M-V": -11.9, "PBE0-D3(BJ)": -9.9, "r²SCAN-D4": -8.9, "LC-ωPBE-D3(BJ)": -11.4, "CCSD(T)": -15.1, "ωB97M-V in C-PCM": -13.9}, "log10_of_the_dilute_rate_constant_from_the_separate_reactants_by_ωB97M-V_L_per_mol_s": -11.9}, {"celsius": 80, "barrier_by_ωB97M-V_kJ_per_mol": 151.7, "log10_of_the_rate_per_second_with_1_mol_per_L_of_etchant": {"ωB97M-V": -9.6, "PBE0-D3(BJ)": -7.9, "r²SCAN-D4": -6.9, "LC-ωPBE-D3(BJ)": -9.2, "CCSD(T)": -12.3, "ωB97M-V in C-PCM": -11.3}}], "another_path": {"mechanism": "direct: no adduct of the new group was found to lie on the path", "points": ["the reactants' complex", {"point": "saddle 3", "what": "Between the two ends of its descents, Si2–O9 forms, Si2–H5 breaks, H21 moves from O6 to O8, H22 moves from F7 to H5, H23 moves from O8 to F7, H25 moves from O9 to O10 and H28 moves from O10 to O6.", "unstable_mode_per_cm": "379i", "that_mode_mostly_changes": ["F7–H22", "Si2–H5"], "free_energy_at_25_C_kJ_per_mol": {"ωB97M-V": 148.4, "PBE0-D3(BJ)": 147.4, "r²SCAN-D4": 137.3, "LC-ωPBE-D3(BJ)": 147.0, "CCSD(T)": 169.7, "ωB97M-V in C-PCM": 157.0}, "energy_without_thermal_terms_by_ωB97M-V_kJ_per_mol": 88.1, "centre": "Si2", "centre's_charge": 0.29, "centre's_neighbours": [{"atoms": "Si2–H5", "group": "H₂, which leaves", "length_ang": 1.955, "bond_order": 0.24, "charge": -0.2}, {"atoms": "Si2–Si1", "group": "SiH₃", "length_ang": 2.346, "bond_order": 0.98, "charge": 0.43, "angle_from_the_leaving_atom": 78}, {"atoms": "Si2–Si3", "group": "SiH₃", "length_ang": 2.351, "bond_order": 0.97, "charge": 0.41, "angle_from_the_leaving_atom": 89}, {"atoms": "Si2–Si4", "group": "SiH₃", "length_ang": 2.345, "bond_order": 0.98, "charge": 0.43, "angle_from_the_leaving_atom": 83}, {"atoms": "Si2–O9", "group": "OH₂", "length_ang": 1.91, "bond_order": 0.42, "charge": -0.71, "hydrogen_bonds_accepted": 0, "angle_from_the_leaving_atom": 174}], "other_changing_bonds": [{"atoms": "H5–H22", "length_ang": 0.933, "bond_order": 0.55}, {"atoms": "F7–H22", "length_ang": 1.308, "bond_order": 0.27}, {"atoms": "F7–H23", "length_ang": 1.619, "bond_order": 0.12}, {"atoms": "O9–H25", "length_ang": 1.055, "bond_order": 0.6}, {"atoms": "O10–H25", "length_ang": 1.452, "bond_order": 0.23}]}, "the products' complex"], "barrier_at_25_C_kJ_per_mol": {"ωB97M-V": 148.4, "PBE0-D3(BJ)": 147.4, "r²SCAN-D4": 137.3, "LC-ωPBE-D3(BJ)": 147.0, "CCSD(T)": 169.7, "ωB97M-V in C-PCM": 157.0}}, "net_reaction": {"about": "That bond's reaction with the neutral reagent, between separate molecules in the continuum with no explicit water, each at 1 mol/L but for water, which is pure. Against eight measured equilibria, ωB97M-V's net reactions are 28 kJ/mol (109%) too favourable for the four in which HF replaces a borate's OH, and 6 (47%) off on average for the rest.", "smiles": "O + [SiH3][SiH]([SiH3])[SiH3] >> O[Si]([SiH3])([SiH3])[SiH3] + [H][H]", "free_energy_at_25_C_kJ_per_mol": {"ωB97M-V": -34.3, "PBE0-D3(BJ)": -27.4, "r²SCAN-D4": -38.5, "LC-ωPBE-D3(BJ)": -30.3, "CCSD(T)": -31.4, "ωB97M-V in C-PCM": -41.6}, "energy_without_thermal_terms_by_ωB97M-V_kJ_per_mol": -20.8}, "other_saddles_or_held_points": {"about": "These are the structures' own B3LYP-D4 energies, with no thermal terms, above the reactants' complex. None is on the paths above.", "list": [{"between": ["the reactants' complex", "an adduct"], "is_a_saddle": true, "energy_kJ_per_mol": 64.9, "changing_bonds_ang": ["Si–F 2.21"]}]}, "starts_in_the_search": 10208, "series": ["Si–H, with H or SiH₃ on the centre, in which what changes is the number of SiH₃ groups on the centre", "Si–H, with OH or SiH₃ on the centre, in which what changes is the number of SiH₃ groups on the centre", "Si–H, with F or SiH₃ on the centre, in which what changes is the number of SiH₃ groups on the centre", "Si–H, with SiH₃ or GeH₃ on the centre, in which what changes is the number of GeH₃ groups on the centre", "M–H with three M′H₃ groups, in which what changes is the elements M and M′", "Si–H, with SiH₃ or OSiH₃ on the centre, in which what changes is the number of OSiH₃ groups on the centre", "Si(SiH₃)₃–H with each etchant"], "structures_ang": {"the separate cluster": ["Si -0.854 -2.035 -0.219", "Si -0.554 0.232 0.304", "Si -0.176 1.452 -1.663", "Si 1.281 0.477 1.745", "H 0.366 -2.557 -0.890", "H -1.093 -2.835 1.012", "H -2.010 -2.222 -1.136", "H -1.780 0.748 0.977", "H 1.048 0.942 -2.337", "H 0.017 2.896 -1.365", "H -1.322 1.314 -2.602", "H 1.491 1.907 2.096", "H 1.077 -0.292 3.001", "H 2.510 -0.028 1.078"], "the reactants' complex": ["Si 1.985 -1.362 1.715", "Si 1.226 -0.546 -0.349", "Si -0.017 -2.209 -1.442", "Si 3.052 0.073 -1.686", "H 0.372 0.646 -0.113", "O -0.795 1.618 2.592", "F -0.871 3.338 0.450", "O -1.577 2.208 -1.550", "O -2.892 0.030 -0.828", "O -2.154 -0.595 1.709", "H 2.715 -0.308 2.468", "H 2.904 -2.511 1.501", "H 0.841 -1.825 2.545", "H 0.889 -3.333 -1.800", "H -0.627 -1.686 -2.693", "H -1.094 -2.741 -0.569", "H 3.921 -1.108 -1.933", "H 3.867 1.123 -1.019", "H 2.593 0.600 -2.999", "H -1.579 -1.374 1.750", "H 0.135 1.470 2.824", "H -0.770 2.241 1.835", "H -2.074 1.373 -1.292", "H -0.802 1.907 -2.051", "H -2.636 -0.221 0.099", "H -3.847 0.188 -0.796", "H -1.604 0.156 2.046", "H -1.160 2.847 -0.413"], "saddle 1": ["Si -2.004 2.152 0.597", "Si -0.942 0.272 -0.293", "Si -1.574 -0.357 -2.452", "Si -0.479 -1.465 1.195", "H -2.629 -0.399 -0.004", "O 0.748 0.871 -0.550", "F -4.562 -1.053 0.829", "O 2.349 1.175 1.472", "O 2.582 -0.997 -1.369", "O 3.836 -0.631 0.870", "H -3.199 2.514 -0.216", "H -1.145 3.371 0.673", "H -2.478 1.871 1.981", "H -2.828 0.340 -2.853", "H -1.843 -1.822 -2.501", "H -0.558 -0.068 -3.509", "H -1.211 -1.242 2.473", "H -0.956 -2.755 0.626", "H 0.961 -1.648 1.544", "H 0.828 1.630 -1.151", "H 1.869 -0.340 -1.163", "H -3.656 -0.746 0.446", "H 2.801 2.035 1.434", "H 1.690 1.148 0.696", "H 2.127 -1.847 -1.471", "H 3.411 -0.906 -0.014", "H 3.141 0.274 1.226", "H 3.721 -1.377 1.484"], "intermediate 1": ["Si -0.280 1.327 -1.598", "Si -0.922 0.778 0.586", "Si 0.730 0.884 2.240", "Si -2.765 -0.624 0.908", "H -0.182 -0.688 0.248", "O 0.818 -2.194 -3.223", "F -2.940 2.563 3.109", "O -1.839 2.353 0.988", "O 1.430 -2.083 -0.724", "O 3.614 -0.742 -0.488", "H -0.879 0.361 -2.567", "H 1.199 1.207 -1.742", "H -0.656 2.695 -2.062", "H 0.713 2.101 3.104", "H 0.634 -0.294 3.151", "H 2.085 0.826 1.615", "H -4.051 0.025 1.297", "H -3.025 -1.383 -0.349", "H -2.449 -1.631 1.960", "H 1.186 -2.142 -1.719", "H 0.093 -1.571 -3.401", "H 3.446 -0.030 0.153", "H -2.462 2.479 2.196", "H -1.336 3.168 0.828", "H 0.707 -1.491 -0.276", "H 2.314 -1.571 -0.637", "H 4.340 -1.259 -0.103", "H 0.476 -3.062 -3.493"], "saddle 2": ["Si 0.468 1.682 -2.025", "Si -0.267 1.412 0.176", "Si 1.229 1.915 1.894", "Si -1.809 -0.307 0.550", "H 0.849 0.031 0.062", "O 0.257 -2.586 -2.726", "F -2.347 3.436 2.478", "O -1.334 2.886 0.354", "O 1.452 -2.124 -0.477", "O 0.374 -3.630 1.335", "H 0.148 0.465 -2.824", "H 1.948 1.850 -2.058", "H -0.117 2.843 -2.761", "H 1.245 0.805 2.889", "H 2.606 2.025 1.337", "H 0.965 3.175 2.652", "H -3.215 0.143 0.770", "H -1.830 -1.250 -0.604", "H -1.421 -1.106 1.749", "H 0.995 -2.327 -1.367", "H -0.040 -1.730 -3.078", "H 1.003 -3.897 2.026", "H -1.925 3.203 1.579", "H -2.006 2.996 -0.339", "H 1.192 -1.126 -0.227", "H -0.309 -3.120 1.802", "H 1.038 -2.722 0.239", "H 0.851 -2.943 -3.407"], "the products' complex": ["Si -1.112 -1.654 1.041", "Si -1.159 0.290 -0.289", "Si -2.525 1.885 0.777", "Si -2.033 -0.232 -2.405", "H 0.492 3.655 0.507", "O 2.065 -0.710 -2.018", "F 2.945 -1.296 1.898", "O 2.643 -2.510 -0.153", "O 1.867 1.197 1.641", "O 0.389 0.880 -0.544", "H -0.363 -2.752 0.371", "H -2.504 -2.119 1.288", "H -0.466 -1.384 2.353", "H -3.883 1.307 0.972", "H -1.975 2.251 2.109", "H -2.652 3.124 -0.036", "H -2.121 0.980 -3.263", "H -1.175 -1.234 -3.094", "H -3.397 -0.802 -2.245", "H 1.541 -1.071 -2.751", "H 1.454 -0.090 -1.548", "H 0.378 4.335 0.828", "H 1.879 -3.105 -0.074", "H 2.408 -1.866 -0.887", "H 2.246 0.308 1.813", "H 1.315 1.393 2.414", "H 0.941 1.043 0.275", "H 2.803 -1.822 1.020"], "saddle 3": ["Si 0.099 2.217 2.749", "Si -0.073 0.694 0.974", "Si 1.625 -0.931 0.919", "Si -1.350 1.428 -0.852", "H 1.208 1.998 0.279", "O -0.958 -1.902 -2.246", "F 2.349 1.214 -1.483", "O 1.321 -0.632 -3.023", "O -1.440 -0.429 1.692", "O -1.904 -2.389 0.202", "H -0.327 3.566 2.296", "H -0.757 1.805 3.894", "H 1.509 2.289 3.212", "H 1.347 -1.880 2.034", "H 2.955 -0.317 1.150", "H 1.643 -1.706 -0.343", "H -2.635 0.689 -0.940", "H -1.650 2.867 -0.623", "H -0.621 1.301 -2.133", "H -1.642 -1.502 -2.804", "H -0.122 -1.418 -2.473", "H 1.672 1.658 -0.455", "H 1.710 0.061 -2.423", "H 2.026 -1.286 -3.141", "H -1.662 -1.277 1.103", "H -1.353 -0.727 2.615", "H -1.454 -3.186 0.522", "H -1.516 -2.203 -0.702"]}, "run_times": ["search by a learned potential (OrbMol-v2) plus a model of solvation (28 atoms): 620 s on 32 vCPUs (AMD EPYC).", "convergence of saddles, with the descents to their ends, by B3LYP-D4 in C-PCM water, in PySCF, 8 runs (28 atoms): 65 to 1,363 s each on 8 vCPUs (AMD EPYC, Intel Xeon).", "relaxation of the lowest candidates by B3LYP-D4 in C-PCM water, in PySCF, 4 runs (28 atoms): 93 to 616 s each on 8 vCPUs (AMD EPYC).", "vibrations by B3LYP-D4 in C-PCM water, in PySCF, 9 runs (14 to 28 atoms): 98 to 1,352 s each on 16 vCPUs (AMD EPYC, Intel Xeon).", "search by a learned potential (OrbMol-v2) plus a model of solvation, 3 runs (14 to 15 atoms): 21 to 386 s each on 16 vCPUs (AMD EPYC).", "relaxation of the lowest candidates by B3LYP-D4 in C-PCM water, in PySCF, 5 runs (2 to 15 atoms): 12 to 144 s each on 4 vCPUs (AMD EPYC).", "vibrations by B3LYP-D4 in C-PCM water, in PySCF, 3 runs (2 to 14 atoms): 4 to 233 s each on 4 vCPUs (AMD EPYC).", "search by a learned potential (OrbMol-v2) plus a model of solvation, 2 runs (2 to 3 atoms): 10 to 13 s each on 4 vCPUs (AMD EPYC).", "def2-TZVPD single points in PySCF, in four functionals in SMD water, and in ωB97M-V also in C-PCM and a vacuum, 11 runs (2 to 28 atoms): 5 to 934 s each on 4 vCPUs (AMD EPYC)."]}